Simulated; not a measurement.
{"formula": "SrCaCu2As2", "space_group": "P-3m1", "property": "elastic stiffness", "method": {"name": "r²SCAN, from the stresses under strains of about 1% with the atoms relaxed, at 0 K", "program": "dft", "known_error": "In our tests of r²SCAN on semiconductors and insulators without moments, the bulk modulus was typically 6% from the measured one (167 crystals), and the shear modulus 4%, mostly too high (57). The strained cells have tetrahedra with Blöchl's correction."}, "notes": ["The constants are the independent ones, in Voigt's notation, with x along a and y in the plane of a and b.", "The first three moduli are a polycrystal's, as Hill's means of Reuss's and Voigt's bounds, and they give the sound speeds and the Debye temperature. The hydrostatic bulk modulus is a single crystal's, in the limit of zero pressure. The minimum conductivity is Cahill's estimate of what vibrations alone would carry in the same solid fully disordered, at high temperature, and isn't the crystal's.", "An elastically stable crystal can still have unstable vibrations."], "caution": "The crystal's structure or ground state is in some doubt; see the notes after the results.", "structure": {"cell": {"a": 4.203, "c": 8.244}, "sites": [["Sr", "1a", 0, 0, 0], ["Ca", "1b", 0, 0, 0.5], ["Cu", "2d", "1/3", "2/3", 0.2657], ["As", "2d", "1/3", "2/3", 0.7387]], "relaxed_in": "r²SCAN", "starting_structure": "a calculated one from the Open Quantum Materials Database"}, "values": {"bulk_modulus_GPa": 67.4, "shear_modulus_GPa": 48.2, "young_modulus_GPa": 117, "poisson_ratio": 0.21, "elastically_stable": true, "elastic_constants_GPa": {"C11": 166, "C12": 42.0, "C13": 30.4, "C33": 93.8, "C44": 39.5, "C14": 4.2}, "density_g_per_cm3": 5.33, "hydrostatic_bulk_modulus_GPa": 64.6, "bulk_modulus_bounds_GPa": [64.6, 70.2], "shear_modulus_bounds_GPa": [46.6, 49.8], "universal_anisotropy_index": 0.44, "bulk_over_shear_modulus": 1.4, "young_moduli_along_x_y_z_GPa": [149, 149, 84.9], "linear_compressibilities_along_x_y_z_per_TPa": [3.58, 3.58, 8.34], "longitudinal_sound_speed_km_per_s": 4.97, "transverse_sound_speed_km_per_s": 3.01, "mean_sound_speed_km_per_s": 3.33, "debye_temperature_K": 359, "minimum_lattice_thermal_conductivity_W_per_m_K": 0.8}, "ground_state": {"method": "r²SCAN", "program": "dft", "energy_above_hull_meV_per_atom": 0, "magnetic_order": "none"}, "notes_on_the_results": {"notes": ["The remaining notes are on the crystal's structure and ground state.", "In r²SCAN, a gap as narrow as this crystal's is often half the real one, or less."]}, "run_times": {"this_property": ["r²SCAN relaxation in a fixed cell for the elastic constants, 4 runs (6 atoms, 2,304 k-points): from 22 s to 29 s (both of those: 3 steps) on 16 vCPUs (AMD EPYC), summing to 1.7 min."]}}